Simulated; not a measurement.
{"formula": "MgNi2O4", "space_group": "I4_1/a", "property": "magnetic ground state among collinear orders", "method": {"name": "r²SCAN+U (U = 2.4 eV on Ni)", "program": "dft", "known_error": "On oxides and halides with a U in our tests, it told rightly whether a magnet has a net moment or is an antiferromagnet in 158 of 184, missed measured ordered moments by 0.3 μB on average, and gave an order to 10 of 11 that really have none. Its competing phases and elements may have used one too. Put on one zero, their energies agreed within 0.13 meV per atom in nine of ten, but about one magnetic run in fifty ended in another state."}, "notes": ["The moments are spins alone, and a site's is that within a sphere whose radius is about 0.4 of its atom's shortest bond.", "In our tests on oxides, the gap in r²SCAN with a U missed measured ones by 0.5 eV on average, and was about as often too wide as too narrow.", "With a U, an order of the d orbitals can distort a crystal far more than it really does."], "caution": "Some of these results are doubtful; see the notes after them.", "structure": {"origin_choice": 2, "cell": {"a": 5.871, "c": 8.059}, "sites": [["Mg", "4a", 0, 0.25, 0.125], ["Ni", "8d", 0, 0, 0.5], ["O", "16f", 0.0266, 0.0212, 0.7339]], "relaxed_in": "r²SCAN+U (U = 2.4 eV on Ni)", "starting_structure": "a calculated one from the Materials Project"}, "values": {"magnetic_order": "ferromagnetic", "kind_of_order_is_decided_in_this_method": true, "net_moment_μB_per_formula_unit": 2.0, "magnetisation_T": 0.34, "site_moments_μB": {"Ni": 0.97}, "list_of_orders_from_another_structure_or_filling": [{"order": "parallel spins", "energy_meV_per_magnetic_atom": 0}, {"order": "spins opposed in half of the Ni–Ni pairs at 2.91 Å and none at 5.80 Å", "energy_meV_per_magnetic_atom": 7.7}, {"order": "spins opposed in 1/4 of the Ni–Ni pairs at 2.91 Å and all at 5.80 Å", "energy_meV_per_magnetic_atom": 7.7}, {"order": "spins opposed in 1/4 of the Ni–Ni pairs at 2.91 Å and none at 5.80 Å", "energy_meV_per_magnetic_atom": 8.0}]}, "ground_state": {"method": "r²SCAN+U", "program": "dft", "energy_above_hull_meV_per_atom": 33}, "notes_on_the_results": {"notes": ["By their coarse meshes of k-points, the list's energies can be several meV off.", "The runs in the list of orders had another structure, spin state or filling of the orbitals than the ground state, so their energies don't measure the coupling of its spins.", "The crystal's relaxation began in space group C2/m with 14 atoms in the primitive cell, and ended within 0.03 Å of the higher symmetry of space group I4_1/a.", "Another structure of this formula, one from our own calculations in space group Imma, lies 30 meV per atom below the crystal.", "This is the lowest state found from 14 collinear starts. The list's distances and energies, per Ni, are from rougher runs with fewer k-points, on the structure to which parallel spins first relaxed. With the two compared states relaxed and with the full k-points, the best other state lies 3.9 meV per Ni higher. The list leaves out further states, from +8.6 up. In the list, the state at 0 is a metal.", "Parallel spins gain 29 meV per Ni by a distortion that changes the crystal's symmetry, to which an opposed order led, and the comparison allows for that.", "The electrons with a U may settle in several states, and this is the lowest that a search found in this cell. The orbitals with a U have less symmetry than the starting structure, and the atoms were free to follow."]}}